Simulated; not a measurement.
{"formula": "CsKPb2Cl6", "space_group": "R3", "property": "electric field gradients and quadrupole couplings", "method": {"name": "r²SCAN+rVV10", "program": "dft", "known_error": "In our tests on 74 crystals, 83 quadrupole couplings of various elements lay typically 10% from the measured ones, and within 25% four times in five, though small ones can be far off."}, "notes": ["The gradients are for atoms at rest. Vzz is the tensor's principal value of largest size. A coupling is the size of eQVzz/h, for the isotope's tabulated quadrupole moment Q (Stone, IAEA, INDC(NDS)-0833, 2021). A site's number counts its element's sites in the structure's order.", "Spin–orbit coupling is left out, which can move the gradients at and beside Pb. In our tests it moved some heavy elements' by next to nothing, and Bi's in Bi₂Se₃ by over half.", "We haven't compared a gradient at Pb1 and Pb2 with measurement, so the known error doesn't cover it.", "The remaining notes are on the crystal's structure and ground state.", "Without spin–orbit coupling, the gap in r²SCAN+rVV10 of a halide of Tl or Pb is typically about 10% too narrow.", "With spin–orbit coupling a gap in r²SCAN+rVV10 is usually too narrow, so it needn't be nearer the real one than the gap without."], "structure": {"cell": {"a": 7.867, "c": 18.864}, "sites": [["Cs", "3a", 0, 0, 0], ["K", "3a", 0, 0, 0.4754], ["Pb", "3a", 0, 0, 0.2534], ["Pb", "3a", 0, 0, 0.7588], ["Cl", "9b", 0.0161, 0.399, 0.5133], ["Cl", "9b", 0.0208, 0.5795, 0.0151]], "relaxed_in": "r²SCAN+rVV10", "starting_structure": "a calculated one from the Alexandria database"}, "values": {"sites": {"Cs": {"Vzz_1e21_V_per_m2": 4.97, "asymmetry": 0.0, "isotope": "133Cs", "quadrupole_coupling_size_MHz": 0.412, "highest_NQR_line_MHz": 0.088}, "K": {"Vzz_1e21_V_per_m2": 0.84, "asymmetry": 0.0, "isotope": "39K", "quadrupole_coupling_size_MHz": 1.22, "highest_NQR_line_MHz": 0.611}, "Pb1": {"Vzz_1e21_V_per_m2": 0.45, "asymmetry": 0.0}, "Pb2": {"Vzz_1e21_V_per_m2": 3.01, "asymmetry": 0.0}, "Cl1": {"Vzz_1e21_V_per_m2": 6.78, "asymmetry": 0.18, "Vzz_axis": "at 17° to its shortest bond (to Pb)", "isotope": "35Cl", "quadrupole_coupling_size_MHz": 13.4, "highest_NQR_line_MHz": 6.73}, "Cl2": {"Vzz_1e21_V_per_m2": 8.32, "asymmetry": 0.07, "Vzz_axis": "towards a neighbouring Pb", "isotope": "35Cl", "quadrupole_coupling_size_MHz": 16.4, "highest_NQR_line_MHz": 8.22}}}, "ground_state": {"method": "r²SCAN+rVV10", "program": "dft", "energy_above_hull_meV_per_atom": 42, "magnetic_order": "none"}, "notes_on_the_results": {"notes": ["By Löwdin's projections, Cl1's p orbital along the axis of Vzz holds 1.73 electrons, and the two across it 1.90 each on average; Cl2's p orbital along the axis of Vzz holds 1.72 electrons, and the two across it 1.90 each on average. These counts move charge from anions to cations, so they compare only between sites with like neighbours, and to about 0.03 electron. In our tests an imbalance of under 0.2 electron followed the gradient poorly."]}, "run_times": {"this_property": ["r²SCAN+rVV10 single point with electric field gradients (10 atoms, 5×5×5 k-mesh): 50 s on 4 vCPUs (Intel Xeon).", "r²SCAN+rVV10 single point (10 atoms, 5×5×5 k-mesh): 46 s on 4 vCPUs (Intel Xeon).", "Together these used 6.4 vCPU-minutes."]}}